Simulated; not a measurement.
{"formula": "ScV6Sn4", "space_group": "R-3m", "property": "Mössbauer parameters", "of": {"nucleus": "119Sn"}, "method": {"name": "r²SCAN", "program": "dft", "known_error": "In our tests its isomer shifts missed 27 measured ones by 0.12 mm/s on average, and its splittings were typically a quarter off, and too large for tin(II)."}, "notes": ["The parameters are for atoms at rest. Velocities are for the γ ray of 23.87 keV. The splitting has the sign of eQVzz, for the excited level's tabulated quadrupole moment Q of −132 mb (Stone, IAEA, INDC(NDS)-0833, 2021). A site's number counts its element's sites in the structure's order.", "The hyperfine field rests on the calculated magnetic order, leaves out its orbital and dipolar parts, and isn't given as a value. At Sb in Pd₂MnSb it was 15% too large (Phys. Rev. C 13, OSTI 7362589).", "The isomer shift is against CaSnO₃ or SnO₂, from the density at the nucleus by a straight line that is fitted to the measured shifts of 27 sites. How well it ranks similar crystals hasn't been tested.", "Spin–orbit coupling is left out, which can move the gradients at and beside Sn. In our tests it moved some heavy elements' by next to nothing, and Bi's in Bi₂Se₃ by over half.", "The gradients are those of the magnetic state, whose order, uneven filling of the orbitals or slight distortion can give a site a gradient or an asymmetry that the structure's symmetry forbids.", "The remaining notes are on the crystal's structure and ground state.", "r²SCAN can give a metal moments that are too large, or that the real one lacks, and can choose the wrong order."], "caution": "The crystal's structure or ground state is in some doubt; see the notes after the results.", "structure": {"cell": {"a": 5.529, "c": 21.794}, "sites": [["Sc", "3a", 0, 0, 0], ["V", "18h", 0.1524, 0.8476, 0.4399], ["Sn", "6c", 0, 0, 0.1284], ["Sn", "6c", 0, 0, 0.3295]], "relaxed_in": "r²SCAN", "starting_structure": "a calculated one from the Open Quantum Materials Database"}, "values": {"sites": {"Sn1": {"isomer_shift_mm_per_s": 1.59, "quadrupole_splitting_mm_per_s": 0.4, "Vzz_1e21_V_per_m2": -4.87, "asymmetry": 0.04, "Vzz_axis": "along c (towards a neighbouring Sc)", "contact_hyperfine_field_T": null}, "Sn2": {"isomer_shift_mm_per_s": 1.73, "quadrupole_splitting_mm_per_s": 1.63, "Vzz_1e21_V_per_m2": -19.7, "asymmetry": 0.13, "Vzz_axis": "along c", "contact_hyperfine_field_T": null}}, "mean_isomer_shift_mm_per_s": 1.66}, "ground_state": {"method": "r²SCAN", "program": "dft", "energy_above_hull_meV_per_atom": 31, "magnetic_order": "antiferromagnetic"}, "notes_on_the_results": {"notes": ["At Sn1 the calculation gives a contact hyperfine field of zero.", "At Sn2 the calculation gives a contact hyperfine field of zero.", "By Löwdin's projections, Sn1's valence shell holds 1.37 s and 3.34 p electrons, of which the p orbital along the axis of Vzz holds 1.15 electrons, and the two across it 1.10 each on average; Sn2's valence shell holds 1.41 s and 3.17 p electrons, of which the p orbital along the axis of Vzz holds 1.19 electrons, and the two across it 0.99 each on average. These counts move charge from anions to cations, so they compare only between sites with like neighbours, and to about 0.03 electron. In our tests such counts followed large changes of a gradient, but not always those of about 10%. In a few test crystals an s electron was worth about +3.6 mm/s of shift, and a p electron −0.4.", "The remaining notes are on the crystal's structure and ground state.", "In its magnetic order, a distortion strains the crystal by up to 1.1% and shifts atoms by up to 0.08 Å, which is averaged out in the structure that is given."]}, "run_times": {"this_property": ["r²SCAN single point with electric field gradients, 2 runs (11 atoms, spin-polarised): 1.7 min (486 k-points) and 3.5 min (980 k-points) on 16 vCPUs (AMD EPYC).", "r²SCAN single point (11 atoms, 486 k-points, spin-polarised): 2.0 min on 16 vCPUs (AMD EPYC).", "Together these used 1.9 vCPU-hours."]}}